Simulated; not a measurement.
{"formula": "RbCON4H", "space_group": "P-1", "property": "effective masses", "method": {"name": "r²SCAN without spin–orbit coupling or phonons, as the bare bands' conductivity masses, averaged over each edge's carriers at 300 K", "program": "The DFT code and BoltzTraP2 26.3.1"}, "notes": ["A carrier's mass is the harmonic mean over directions.", "The distance to the next band is the least at one k-point, among the states within 0.1 eV of the edge.", "Coordinates of k are in the reciprocal axes of the conventional cell.", "The remaining notes are on the crystal's structure and ground state.", "The gap in r²SCAN is typically 20 to 30% too narrow, by our tests."], "caution": "Some of these results are doubtful; see the notes after them.", "values": {"electron_mass_mₑ": 4.0, "electron_masses_by_direction_mₑ": {"at 9° from the normal to the bc plane": 2.6, "at 2° from b": 3.1, "at 11° from the normal to the ab plane": 18}, "electron_density_of_states_mass_mₑ": 5.1, "effective_density_of_conduction_states_at_300_K_per_cm3": 2.9e+20, "conduction_bottom_at": "zone-boundary point k = (0.5, 0, 0.5)", "distance_to_the_next_conduction_band_eV": 0.15, "hole_mass_mₑ": 14, "hole_masses_by_direction_mₑ": {"at 22° from a": 12, "at 14° from c": 12, "at 15° from [11−1]": 22}, "hole_density_of_states_mass_mₑ": 15, "effective_density_of_valence_states_at_300_K_per_cm3": 1.5e+21, "valence_top_at": "near k = (0.4, 0.06, 0.14)", "distance_to_the_next_valence_band_eV": 0.09}, "structure": {"cell": {"a": 4.915, "b": 7.229, "c": 7.417, "alpha": 64.48, "beta": 72.08, "gamma": 89.65}, "sites": [["Rb", "2i", 0.1151, 0.4226, 0.2714], ["C", "2i", 0.3817, 0.9154, 0.7825], ["O", "2i", 0.3362, 0.7252, 0.8359], ["N", "2i", 0.1853, 0.0505, 0.7544], ["N", "2i", 0.3093, 0.2421, 0.6971], ["N", "2i", 0.37, 0.9677, 0.2603], ["N", "2i", 0.4257, 0.7722, 0.3104], ["H", "2i", -0.0289, 0.0243, 0.7644]], "relaxed_in": "r²SCAN", "starting_structure": "a measured one from the Crystallography Open Database"}, "ground_state": {"method": "r²SCAN", "program": "dft", "energy_above_hull_meV_per_atom": 208, "magnetic_order": "none"}, "notes_on_the_results": {"on_the_method": {"known_error": "We have no test on bands as narrow as its electrons' and holes', whose masses depend strongly on the functional, and whose real carriers often hop as small polarons."}}, "run_times": {"this_property": ["r²SCAN single point with band energies, 4 runs (16 atoms, 45 k-points): from 8 s (bands at 128 k-points) to 12 s (bands at 320 k-points) on 16 vCPUs (AMD EPYC), summing to 39 s.", "r²SCAN single point with band energies (16 atoms, 45 k-points, bands at 1 k-point): 8 s on 4 vCPUs (AMD EPYC).", "BoltzTraP2, band interpolation and Boltzmann transport (16 atoms, 4 bands, 388 irreducible k-points): 4 s on 4 vCPUs (AMD EPYC).", "Together these used 11 vCPU-minutes."]}}